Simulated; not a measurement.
{"formula": "BaH2", "space_group": "P6_3/mmc", "property": "surface energy and band edges", "of": {"face": "(1 0 -1 1)", "termination": "half a plane of H, with H at 0.27 Å and Ba at 1.35 Å beneath it as cut"}, "method": {"name": "r²SCAN on a slab", "program": "dft"}, "notes": ["The cut leaves half of one plane on each side, and a face that ends in a whole plane can have very different values.", "The cut breaks 28.5 Ba–H (2.56 to 3.00 Å) bonds per nm², for the two new faces together.", "The slab is bare and stoichiometric. A learned potential (PET-OMat) chose its cut and starting positions, from which r²SCAN relaxed it, with its middle held.", "The remaining notes are on the crystal's structure and ground state.", "The gap in r²SCAN is typically 20 to 30% too narrow, by our tests."], "caution": "Some of these results are doubtful; see the notes after them.", "structure": {"cell": {"a": 4.439, "c": 5.995}, "sites": [["Ba", "2c", "1/3", "2/3", 0.25], ["H", "2a", 0, 0, 0], ["H", "2d", "1/3", "2/3", 0.75]], "relaxed_in": "r²SCAN", "starting_structure": "a calculated one from the Materials Cloud three-dimensional crystals database, as copied in the data set Massive Atomic Diversity", "slab": {"atoms": 84, "thickness_A": 22.7, "surface_cell": {"a": 7.46, "b": 8.88, "gamma": 107.3}}}, "values": {"surface_energy_J_per_m2": null, "ionisation_energy_eV": null, "electron_affinity_eV": null}, "ground_state": {"method": "r²SCAN", "program": "dft", "energy_above_hull_meV_per_atom": 20, "magnetic_order": "none"}, "notes_on_the_results": {"notes": ["More than 3.5 Å below the face, neighbouring atoms move 0.5 Å against each other as the slab relaxes, so it may no longer be a piece of this crystal. So its figures are unreliable, and none is given as a value.", "The remaining notes are on the crystal's structure and ground state.", "The crystal lies 20 meV per atom above another structure of this formula, a measured one (COD 8103886) in space group Pnma."], "on_the_method": {"known_error": "None applies, since it gives no value."}}, "run_times": {"this_property": ["The learned potential PET-OMat, first guess at the structure, which DFT may not use (6 atoms): 12 s on 4 vCPUs (AMD EPYC).", "The learned potential PET-OMat, screening and relaxations of candidate slabs, 3 runs (at most 128 atoms): from 83 s (1 face) to 4.3 min (13 faces) on 16 vCPUs (AMD EPYC), summing to 7.6 min.", "r²SCAN relaxation in a fixed cell, 6 runs (cell with vacuum): from 17 s (24 atoms, 12 k-points, 5 steps) to 60 s (48 atoms, 12 k-points, 8 steps) on 16 vCPUs (Intel Xeon), summing to 3.6 min.", "r²SCAN single point, 4 runs (cell with vacuum): from 13 s (36 atoms, 15 k-points) to 38 s (84 atoms, 9 k-points) on 16 vCPUs (Intel Xeon), summing to 1.8 min.", "r²SCAN single point, 6 runs: from 8 s (12 atoms, 75 k-points) to 69 s (36 atoms, 20 k-points, cell with vacuum) on 4 vCPUs (Intel Xeon), summing to 2.4 min.", "r²SCAN single point with band energies, 3 runs (cell with vacuum): from 51 s (48 atoms, 15 k-points, bands at 26 k-points) to 74 s (84 atoms, 9 k-points, bands at 20 k-points) on 16 vCPUs (Intel Xeon), summing to 2.9 min.", "r²SCAN single point with band energies (6 atoms, 100 k-points, bands at 1 k-point): 6 s on 4 vCPUs (Intel Xeon).", "HSE06 single point with band energies (6 atoms, 100 k-points, bands at 1 k-point): 8 s on 16 vCPUs (AMD EPYC).", "HSE06 single point (24 atoms, 9 k-points, cell with vacuum): 25 s on 16 vCPUs (Intel Xeon).", "Together these used 4.5 vCPU-hours.", "These runs were for 3 cuts of its faces together."]}}